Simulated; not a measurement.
{"subject": "A step of wet etching: the Si–Si bond of Si(SiH₃)(OH)₂–SiH₃, attacked in water by water, helped by F⁻, with 3 further water molecules", "context": "The cluster is a free molecule that stands for one site of silicon, with no lattice to hold it. The etchant is met in ammonium fluoride. Clusters and etchants are crossed systematically, so this needn't be a workable etch, and one step's rate isn't a film's etch rate.", "cluster_smiles": "O[Si:1](O)([SiH3])[SiH3:2]", "etchant_smiles": "[OH2:3].[F-]", "numbered_atoms": "1 is the centre, 2 leaves it, and 3 or an atom like it attacks. Protons on N, O, S and halogens are free to move, so the names are of the starting forms.", "total_charge": -1, "method": {"search": "A learned potential (OrbMol-v2), with a correction for the solvent that we fitted to DFT, searched at random for the complexes, intermediates and saddles, with protons passing directly or by way of the other molecules. It kept only paths on which the named etchant breaks the named bond, though a water may bind the centre too, and which leave the cluster's other bonds whole. So an attack by another of the molecules, on another bond or on a capping group may be faster. Most of that search ran on a quicker network that we taught to copy the potential, which then refined the lowest. All structures are closed shells, so no path by way of radicals, or of the solid's own electrons and holes, was searched.", "structures_and_vibrations": "B3LYP-D4 in PySCF, in a C-PCM continuum of water with SMD's radii (but at least 2 Å for metals), then converged the lowest candidates, followed each saddle downhill to both its ends by relaxations in short steps, and gave the vibrations, by differences of its forces. Its basis is def2-SVP on H to F, and def2-TZVP on heavier atoms without the main groups' f functions, with diffuse functions on N, chalcogens and halogens. Every structure, vibration and energy here is from DFT or beyond. ", "energies": "Final energies are single points by PySCF, in the def2-TZVPD basis with density fitting, in SMD's continuum of water at 25 °C, with SMD18's radii for Br and I and at least 2 Å for each metal. Elements past Kr have def2's scalar-relativistic core potentials, and there is no other relativity, no spin–orbit coupling and no counterpoise correction. The second continuum is C-PCM, with 1.2 times the van der Waals radii (1.32 Å for H, and at least 2.4 Å for metals) and no surface tensions. The values in a vacuum are on the same structures. There most ions with two or more negative charges don't bind their last electrons, which only the basis holds in. CCSD(T) is a composite estimate of its basis limit in a vacuum, with ωB97M-V's solvation energy added: Hartree–Fock in quadruple zeta, MP2's correlation extrapolated from triple and quadruple zeta (both by PySCF), and Psi4's DLPNO-CCSD(T) less its local MP2 in triple zeta, with its normal cut-offs, but for a tight one on pairs and looser ones on triples. The bases are jun-cc-pV(n+d)Z for H, B to F and Al to Cl, cc-pwCVnZ for the d block, and aug-cc-pwCVnZ less its highest diffuse shell for the heavier p block, with core potentials from Cu on. The d block's outer cores and the heavier p block's d shells are correlated, and other cores are frozen. On 14 small reactions of ours, the local approximation was 0.014 eV (0.6% of their mean size) from canonical CCSD(T) on average, and at most 0.04 eV (3%), and bound every complex a little too weakly.", "charges_and_bond_orders": "Charges, Wiberg's bond orders (both in intrinsic atomic orbitals) and frontier levels are ωB97M-V's in SMD. Atoms are numbered by their lines in that point's own structure, and angles are in degrees.", "free_energies": "A free energy adds to each method's energy the zero-point and thermal terms of a rigid rotor and harmonic oscillator, with Grimme's free-rotor entropy for soft modes, at 1 mol/L. Each state is the lowest arrangement that was found for it, with no symmetry number or entropy of conformers, so values are for one bond. Changes of conformer and of hydrogen bonds, the moves of protons away from an intermediate's centre or within the reactants' and products' complexes, and a metal's uptake of water are all taken to be fast.", "barriers_and_rates": "The barrier is the largest rise in free energy along the path, from the separate reactants, their complex, or any intermediate that is reached before that rise's top. B3LYP-D4, with estimated thermal terms, judges which minima off the path are so reached. But where such a minimum seemed deep enough to raise the barrier, and its way in lay within about 30 kJ/mol of that top, ωB97M-V at 25 °C settles it for all methods. Every method's barrier is along the path that is lowest by ωB97M-V, which needn't be its own lowest. Rates are Eyring's, with no tunnelling or recrossing. The continuum is that of pure water at 25 °C at every temperature, which is a rough stand-in for a hot or concentrated bath, and its own entropy is counted in the energy. Bringing molecules together costs a gas's entropy here, so a barrier from the separate reactants probably grows too fast with temperature, by roughly 15 kJ/mol in 100 K, and these rates give no reliable activation energy."}, "known_errors": "These calculations missed their check against measurements, in every method. On 31 measured rates of molecules in water, ωB97M-V's barriers are 13 kJ/mol (17%) off on average, which is over a hundredfold in rate. It orders 49 of 53 clearly different pairs of molecules' rates rightly, but its differences are about as far off as the measured ones are large. Against 19 etch rates of Si, Ge and their compounds, each taken as one site's barrier, it's 27 kJ/mol (30%) off, and orders only 16 of 21 clear pairs rightly, so it doesn't predict selectivities. Its 22 activation energies are 30 kJ/mol (51%) too low on average. No molecule tested an oxidation, fluoride's attack on Si, or any bond of Si or Ge but Si–O, and nothing tested HfO₂, ZrO₂, a low-k film or any III–V compound but AlN. For Si–Si and Si–H bonds, ωB97M-V's barriers are 4 kJ/mol (5%) off on average against five etch rates of silicon, in baths with no oxidant. Water's own path also runs in such a bath, so a barrier above water's doesn't mean that this etchant slows the step. In our own tests, three new searches in place of the one, with an earlier and less thorough way of following them up, moved 102 barriers by 4 kJ/mol (6%) on average, 13 of them by over 10, and by at most 26. Converging and vibrating the structures again in a triple-zeta basis on every atom moved 21 smaller cases' barriers by 1.2 kJ/mol (1.4%) on average, and by at most 4. The forces leave out the grid's response. Adding it, on a finer grid, moved 34 structures' free energies by 0.3 kJ/mol on average (0.4% of a typical barrier), and by at most 3.", "separate_reactants": {"about": "The zero of every level is the cluster alone at 1 mol/L, and the etchant together with its waters at 1 mol/L, each in the continuum. The etchant's waters are arranged as in a further search, for forms with fewer hydrogen bonds, whose softer vibrations lower the free energy. ", "cluster": {"centre": "Si2", "centre's_charge": 1.08, "centre's_neighbours": [{"atoms": "Si2–Si5", "group": "SiH₃, which leaves", "length_ang": 2.353, "bond_order": 0.93, "charge": 0.33}, {"atoms": "Si2–O1", "group": "OH", "length_ang": 1.664, "bond_order": 0.75, "charge": -0.91, "hydrogen_bonds_accepted": 0, "angle_from_the_leaving_atom": 111}, {"atoms": "Si2–O3", "group": "OH", "length_ang": 1.664, "bond_order": 0.75, "charge": -0.91, "hydrogen_bonds_accepted": 0, "angle_from_the_leaving_atom": 104}, {"atoms": "Si2–Si4", "group": "SiH₃", "length_ang": 2.353, "bond_order": 0.93, "charge": 0.33, "angle_from_the_leaving_atom": 115}], "highest_filled_eV": -9.265, "lowest_empty_eV": 0.773}, "etchant_with_its_waters": {"molecules": "F⁻ + 4 H₂O", "highest_filled_eV": -11.175, "imaginary_modes_counted_as_real_per_cm": ["52i", "10i"]}}, "mechanism": "associative: the centre takes a new group, and the bond breaks afterwards", "lowest_path_found": [{"point": "the reactants' complex", "molecules": "Si₃H₈O₂ + F⁻ + 4 H₂O", "free_energy_at_25_C_kJ_per_mol": {"ωB97M-V": 29.0, "PBE0-D3(BJ)": 20.9, "r²SCAN-D4": 17.6, "LC-ωPBE-D3(BJ)": 32.6, "CCSD(T)": 33.6, "ωB97M-V in C-PCM": 18.1}, "energy_without_thermal_terms_by_ωB97M-V_kJ_per_mol": -54.2, "centre": "Si2", "centre's_charge": 1.09, "centre's_neighbours": [{"atoms": "Si2–Si5", "group": "SiH₃, which leaves", "length_ang": 2.351, "bond_order": 0.95, "charge": 0.34}, {"atoms": "Si2–O1", "group": "OH", "length_ang": 1.653, "bond_order": 0.77, "charge": -0.94, "hydrogen_bonds_accepted": 0, "angle_from_the_leaving_atom": 106}, {"atoms": "Si2–O3", "group": "OH", "length_ang": 1.647, "bond_order": 0.79, "charge": -0.95, "hydrogen_bonds_accepted": 0, "angle_from_the_leaving_atom": 106}, {"atoms": "Si2–Si4", "group": "SiH₃", "length_ang": 2.371, "bond_order": 0.9, "charge": 0.27, "angle_from_the_leaving_atom": 111}]}, {"point": "saddle 1", "what": "Between the two ends of its descents, Si2–O8 forms and H21 moves from O8 to F7.", "unstable_mode_per_cm": "119i", "that_mode_mostly_changes": ["Si2–O8", "O8–H21", "F7–H21"], "free_energy_at_25_C_kJ_per_mol": {"ωB97M-V": 88.0, "PBE0-D3(BJ)": 88.8, "r²SCAN-D4": 83.3, "LC-ωPBE-D3(BJ)": 93.0, "CCSD(T)": 96.5, "ωB97M-V in C-PCM": 78.5}, "energy_without_thermal_terms_by_ωB97M-V_kJ_per_mol": 9.8, "centre": "Si2", "centre's_charge": 1.08, "centre's_neighbours": [{"atoms": "Si2–Si5", "group": "SiH₃, which leaves", "length_ang": 2.356, "bond_order": 0.92, "charge": 0.31}, {"atoms": "Si2–O1", "group": "OH", "length_ang": 1.699, "bond_order": 0.67, "charge": -0.87, "hydrogen_bonds_accepted": 1, "angle_from_the_leaving_atom": 120}, {"atoms": "Si2–O3", "group": "OH", "length_ang": 1.732, "bond_order": 0.62, "charge": -0.94, "hydrogen_bonds_accepted": 0, "angle_from_the_leaving_atom": 92}, {"atoms": "Si2–Si4", "group": "SiH₃", "length_ang": 2.353, "bond_order": 0.91, "charge": 0.3, "angle_from_the_leaving_atom": 121}, {"atoms": "Si2–O8", "group": "OH", "length_ang": 2.129, "bond_order": 0.3, "charge": -0.81, "hydrogen_bonds_accepted": 2, "angle_from_the_leaving_atom": 85}], "other_changing_bonds": [{"atoms": "F7–H21", "length_ang": 1.09, "bond_order": 0.46}, {"atoms": "O8–H21", "length_ang": 1.273, "bond_order": 0.38}]}, {"point": "intermediate 1", "what": "an adduct", "molecules": "Si₃H₉O₃⁻ + HF + 3 H₂O", "free_energy_at_25_C_kJ_per_mol": {"ωB97M-V": 81.2, "PBE0-D3(BJ)": 79.7, "r²SCAN-D4": 74.1, "LC-ωPBE-D3(BJ)": 90.6, "CCSD(T)": 90.5, "ωB97M-V in C-PCM": 67.7}, "energy_without_thermal_terms_by_ωB97M-V_kJ_per_mol": -3.3, "centre": "Si2", "centre's_charge": 1.18, "centre's_neighbours": [{"atoms": "Si2–Si5", "group": "SiH₃, which leaves", "length_ang": 2.37, "bond_order": 0.88, "charge": 0.27}, {"atoms": "Si2–O1", "group": "OH", "length_ang": 1.717, "bond_order": 0.65, "charge": -0.88, "hydrogen_bonds_accepted": 1, "angle_from_the_leaving_atom": 119}, {"atoms": "Si2–O3", "group": "OH", "length_ang": 1.713, "bond_order": 0.66, "charge": -0.89, "hydrogen_bonds_accepted": 1, "angle_from_the_leaving_atom": 120}, {"atoms": "Si2–Si4", "group": "SiH₃", "length_ang": 2.455, "bond_order": 0.77, "charge": 0.17, "angle_from_the_leaving_atom": 93}, {"atoms": "Si2–O10", "group": "OH", "length_ang": 1.839, "bond_order": 0.48, "charge": -0.85, "hydrogen_bonds_accepted": 1, "angle_from_the_leaving_atom": 91}]}, {"point": "saddle 2", "what": "Between the two ends of its descents, Si2–Si5 breaks.", "unstable_mode_per_cm": "105i", "that_mode_mostly_changes": ["Si2–Si5"], "free_energy_at_25_C_kJ_per_mol": {"ωB97M-V": 83.5, "PBE0-D3(BJ)": 81.0, "r²SCAN-D4": 79.2, "LC-ωPBE-D3(BJ)": 101.5, "CCSD(T)": 92.9, "ωB97M-V in C-PCM": 66.3}, "energy_without_thermal_terms_by_ωB97M-V_kJ_per_mol": 4.5, "centre": "Si2", "centre's_charge": 1.38, "centre's_neighbours": [{"atoms": "Si2–Si5", "group": "SiH₃, which leaves", "length_ang": 2.997, "bond_order": 0.36, "charge": -0.15}, {"atoms": "Si2–O1", "group": "OH", "length_ang": 1.681, "bond_order": 0.69, "charge": -0.87, "hydrogen_bonds_accepted": 1, "angle_from_the_leaving_atom": 84}, {"atoms": "Si2–O3", "group": "OH", "length_ang": 1.682, "bond_order": 0.69, "charge": -0.87, "hydrogen_bonds_accepted": 1, "angle_from_the_leaving_atom": 84}, {"atoms": "Si2–Si4", "group": "SiH₃", "length_ang": 2.325, "bond_order": 0.92, "charge": 0.31, "angle_from_the_leaving_atom": 79}, {"atoms": "Si2–O9", "group": "OH", "length_ang": 1.709, "bond_order": 0.62, "charge": -0.86, "hydrogen_bonds_accepted": 1, "angle_from_the_leaving_atom": 180}], "other_imaginary_modes_counted_as_real_per_cm": ["39i"]}, {"point": "intermediate 2", "what": "an intermediate with the bond broken and a new group on the centre", "molecules": "Si₂H₆O₃ + SiH₃⁻ + HF + 3 H₂O", "free_energy_at_25_C_kJ_per_mol": {"ωB97M-V": 59.5, "PBE0-D3(BJ)": 55.5, "r²SCAN-D4": 45.7, "LC-ωPBE-D3(BJ)": 79.8, "CCSD(T)": 73.2, "ωB97M-V in C-PCM": 46.2}, "energy_without_thermal_terms_by_ωB97M-V_kJ_per_mol": -12.8, "centre": "Si2", "centre's_charge": 1.53, "centre's_neighbours": [{"atoms": "Si2–Si5", "group": "SiH₃, which leaves", "length_ang": 4.318, "bond_order": 0, "charge": -0.25}, {"atoms": "Si2–O1", "group": "OH", "length_ang": 1.668, "bond_order": 0.69, "charge": -0.89, "hydrogen_bonds_accepted": 1, "angle_from_the_leaving_atom": 71}, {"atoms": "Si2–O3", "group": "OH", "length_ang": 1.639, "bond_order": 0.75, "charge": -0.91, "hydrogen_bonds_accepted": 1, "angle_from_the_leaving_atom": 39}, {"atoms": "Si2–Si4", "group": "SiH₃", "length_ang": 2.341, "bond_order": 0.9, "charge": 0.3, "angle_from_the_leaving_atom": 107}, {"atoms": "Si2–O8", "group": "OH", "length_ang": 1.636, "bond_order": 0.8, "charge": -0.93, "hydrogen_bonds_accepted": 0, "angle_from_the_leaving_atom": 141}]}, {"point": "saddle 3", "what": "Between the two ends of its descents, H12 moves from O3 to Si5 and H22 moves from O10 to F7.", "unstable_mode_per_cm": "943i", "that_mode_mostly_changes": ["O3–H12", "Si5–H12"], "free_energy_at_25_C_kJ_per_mol": {"ωB97M-V": 60.9, "PBE0-D3(BJ)": 53.2, "r²SCAN-D4": 38.7, "LC-ωPBE-D3(BJ)": 77.3, "CCSD(T)": 75.3, "ωB97M-V in C-PCM": 48.0}, "energy_without_thermal_terms_by_ωB97M-V_kJ_per_mol": -2.6, "centre": "Si2", "centre's_charge": 1.53, "centre's_neighbours": [{"atoms": "Si2–Si5", "group": "SiH₃, which leaves", "length_ang": 4.167, "bond_order": 0, "charge": -0.07}, {"atoms": "Si2–O1", "group": "OH", "length_ang": 1.676, "bond_order": 0.68, "charge": -0.89, "hydrogen_bonds_accepted": 1, "angle_from_the_leaving_atom": 71}, {"atoms": "Si2–O3", "group": "OH", "length_ang": 1.621, "bond_order": 0.81, "charge": -0.96, "hydrogen_bonds_accepted": 1, "angle_from_the_leaving_atom": 39}, {"atoms": "Si2–Si4", "group": "SiH₃", "length_ang": 2.344, "bond_order": 0.9, "charge": 0.29, "angle_from_the_leaving_atom": 107}, {"atoms": "Si2–O8", "group": "OH", "length_ang": 1.644, "bond_order": 0.78, "charge": -0.93, "hydrogen_bonds_accepted": 0, "angle_from_the_leaving_atom": 143}], "other_changing_bonds": [{"atoms": "O3–H12", "length_ang": 1.174, "bond_order": 0.45}, {"atoms": "Si5–H12", "length_ang": 1.906, "bond_order": 0.47}, {"atoms": "F7–H22", "length_ang": 1.126, "bond_order": 0.42}, {"atoms": "O10–H22", "length_ang": 1.226, "bond_order": 0.41}]}, {"point": "the products' complex", "molecules": "Si₂H₆O₃ + SiH₄ + F⁻ + 3 H₂O", "free_energy_at_25_C_kJ_per_mol": {"ωB97M-V": -85.9, "PBE0-D3(BJ)": -70.4, "r²SCAN-D4": -86.9, "LC-ωPBE-D3(BJ)": -71.2, "CCSD(T)": -75.8, "ωB97M-V in C-PCM": -96.6}, "energy_without_thermal_terms_by_ωB97M-V_kJ_per_mol": -160.5, "centre": "Si2", "centre's_charge": 1.51, "centre's_neighbours": [{"atoms": "Si2–Si5", "group": "SiH₄, which leaves", "length_ang": 4.163, "bond_order": 0, "charge": 0.58}, {"atoms": "Si2–O1", "group": "OH", "length_ang": 1.645, "bond_order": 0.77, "charge": -0.95, "hydrogen_bonds_accepted": 0}, {"atoms": "Si2–O3", "group": "OH", "length_ang": 1.643, "bond_order": 0.76, "charge": -0.93, "hydrogen_bonds_accepted": 0}, {"atoms": "Si2–Si4", "group": "SiH₃", "length_ang": 2.34, "bond_order": 0.92, "charge": 0.31}, {"atoms": "Si2–O9", "group": "OH", "length_ang": 1.647, "bond_order": 0.77, "charge": -0.95, "hydrogen_bonds_accepted": 0}]}], "barrier": {"at_25_C_kJ_per_mol": {"ωB97M-V": 88.0, "PBE0-D3(BJ)": 88.8, "r²SCAN-D4": 83.3, "LC-ωPBE-D3(BJ)": 101.5, "CCSD(T)": 96.5, "ωB97M-V in C-PCM": 78.5}, "range_over_the_methods_kJ_per_mol": 23.0, "that_range_as_percent_of_ωB97M-V's_barrier": 26, "by_ωB97M-V_it_runs": "from the separate reactants to saddle 1", "its_parts_by_ωB97M-V_kJ_per_mol": {"energy_in_a_vacuum": -23.4, "the_continuum": 33.2, "zero_point_energy": 9.6, "thermal_enthalpy": -7.8, "minus_T_times_entropy": 76.4}, "the_same_rise_by_the_structures'_B3LYP-D4_kJ_per_mol": 92.4}, "rates": [{"celsius": 25, "barrier_by_ωB97M-V_kJ_per_mol": 88.0, "log10_of_the_rate_per_second_with_1_mol_per_L_of_etchant": {"ωB97M-V": -2.6, "PBE0-D3(BJ)": -2.8, "r²SCAN-D4": -1.8, "LC-ωPBE-D3(BJ)": -5.0, "CCSD(T)": -4.1, "ωB97M-V in C-PCM": -1.0}, "log10_of_the_dilute_rate_constant_from_the_separate_reactants_by_ωB97M-V_L_per_mol_s": -2.6}, {"celsius": 80, "barrier_by_ωB97M-V_kJ_per_mol": 101.4, "log10_of_the_rate_per_second_with_1_mol_per_L_of_etchant": {"ωB97M-V": -2.1, "PBE0-D3(BJ)": -2.2, "r²SCAN-D4": -1.4, "LC-ωPBE-D3(BJ)": -4.1, "CCSD(T)": -3.4, "ωB97M-V in C-PCM": -0.7}}], "net_reaction": {"about": "That bond's reaction with the neutral reagent, between separate molecules in the continuum with no explicit water, each at 1 mol/L but for water, which is pure. Against eight measured equilibria, ωB97M-V's net reactions are 28 kJ/mol (109%) too favourable for the four in which HF replaces a borate's OH, and 6 (47%) off on average for the rest.", "smiles": "O + O[Si](O)([SiH3])[SiH3] >> O[Si](O)(O)[SiH3] + [SiH4]", "free_energy_at_25_C_kJ_per_mol": {"ωB97M-V": -127.6, "PBE0-D3(BJ)": -106.6, "r²SCAN-D4": -122.2, "LC-ωPBE-D3(BJ)": -113.1, "CCSD(T)": -122.5, "ωB97M-V in C-PCM": -131.7}, "energy_without_thermal_terms_by_ωB97M-V_kJ_per_mol": -112.7}, "other_saddles_or_held_points": {"about": "These are the structures' own B3LYP-D4 energies, with no thermal terms, above the reactants' complex. None is on the paths above.", "list": [{"between": ["intermediate 2", "an adduct"], "is_a_saddle": true, "energy_kJ_per_mol": 79.9, "changing_bonds_ang": ["Si–Si 3.08", "F–H 1.03", "O–H 1.38"]}, {"between": ["intermediate 1", "an adduct"], "is_a_saddle": true, "energy_kJ_per_mol": 81.0, "changing_bonds_ang": ["F–H 1.18", "O–H 1.17"]}, {"between": ["the reactants' complex", "an adduct"], "is_a_saddle": true, "energy_kJ_per_mol": 82.0, "changing_bonds_ang": ["Si–O 2.21"]}, {"between": ["the reactants' complex", "intermediate 2"], "is_a_saddle": true, "energy_kJ_per_mol": 88.4, "changing_bonds_ang": ["Si–Si 3.06", "F–H 1.04", "O–H 1.35"]}]}, "starts_in_the_search": 8801, "series": ["Si–SiH₃, with OH or SiH₃ on the centre, in which what changes is the number of SiH₃ groups on the centre", "Si(SiH₃)–SiH₃, with H or OH on the centre, in which what changes is the number of OH groups on the centre", "Si(SiH₃)–SiH₃, with OH or F on the centre, in which what changes is the number of F groups on the centre", "M(OH)₂ with two M′H₃ groups, one of which leaves, in which what changes is the elements M and M′", "Si(SiH₃)(OH)₂–SiH₃ with each etchant"], "structures_ang": {"the separate cluster": ["O -1.272 -1.494 0.429", "Si -0.250 -0.180 0.429", "O -0.117 0.490 1.946", "Si -1.259 1.321 -1.077", "Si 1.951 -0.820 -0.104", "H -1.014 -2.288 0.924", "H -0.899 0.903 2.347", "H -2.605 1.724 -0.587", "H -0.422 2.542 -1.217", "H -1.409 0.693 -2.417", "H 2.867 0.349 -0.034", "H 1.998 -1.378 -1.482", "H 2.433 -1.861 0.844"], "the reactants' complex": ["O -0.297 1.080 -1.840", "Si 0.892 -0.046 -1.608", "O 0.311 -1.574 -1.412", "Si 2.228 0.586 0.245", "Si 2.159 -0.062 -3.588", "O -3.146 -1.012 0.172", "F -0.897 -2.170 0.723", "O -0.951 1.634 2.646", "O -2.053 1.511 0.111", "O -0.117 -0.947 2.852", "H -0.631 0.701 2.755", "H -0.154 -1.822 -0.548", "H 3.465 1.264 -0.239", "H 1.530 1.538 1.149", "H 2.657 -0.589 1.055", "H 3.317 -0.989 -3.459", "H 2.696 1.295 -3.883", "H 1.348 -0.502 -4.758", "H -2.312 -1.506 0.417", "H -3.761 -1.168 0.903", "H -1.651 1.607 1.007", "H -1.654 1.738 3.304", "H -2.518 0.639 0.146", "H -0.925 1.274 -1.083", "H 0.845 -1.040 2.913", "H -0.381 -1.438 2.020"], "saddle 1": ["O -0.664 -1.175 0.802", "Si -0.104 -0.821 -0.763", "O -1.549 -1.345 -1.561", "Si 1.427 -2.353 -1.685", "Si -0.315 1.357 -1.635", "O 0.883 1.774 2.106", "F 3.235 1.099 -1.066", "O 1.618 -0.046 0.221", "O -3.101 -0.091 1.421", "O -1.829 2.402 1.804", "H -0.063 -0.915 1.516", "H -1.762 -2.287 -1.484", "H 2.360 -2.907 -0.660", "H 2.272 -1.690 -2.719", "H 0.770 -3.516 -2.351", "H 0.369 2.425 -0.861", "H 0.249 1.393 -3.016", "H -1.749 1.742 -1.756", "H 1.171 1.107 1.427", "H 1.045 1.346 2.959", "H 2.489 0.566 -0.478", "H 2.111 -0.720 0.716", "H -3.412 -0.483 2.251", "H -2.260 -0.566 1.213", "H -0.884 2.152 1.908", "H -2.303 1.550 1.692"], "intermediate 1": ["O 0.811 1.008 0.021", "Si 0.287 -0.528 -0.539", "O -0.917 -1.399 0.312", "Si 1.966 -1.538 0.939", "Si 1.278 -1.455 -2.482", "O -2.814 1.576 0.142", "F -0.472 1.628 -3.432", "O 0.492 1.717 2.649", "O -1.873 0.263 2.402", "O -1.021 0.273 -1.555", "H 0.403 1.758 -0.442", "H -1.779 -1.402 -0.136", "H 1.943 -3.039 0.975", "H 1.874 -1.142 2.386", "H 3.388 -1.214 0.573", "H 2.541 -0.722 -2.800", "H 1.692 -2.864 -2.208", "H 0.478 -1.486 -3.743", "H -2.529 1.189 1.006", "H -2.608 2.520 0.211", "H 1.155 1.257 3.185", "H 0.699 1.460 1.716", "H -1.069 0.788 2.626", "H -1.527 -0.440 1.810", "H -0.711 1.028 -2.599", "H -1.687 0.767 -1.016"], "saddle 2": ["O 0.078 -0.872 -1.284", "Si -0.259 0.494 -0.365", "O 0.854 0.822 0.852", "Si -1.509 2.224 -1.289", "Si 1.789 1.786 -2.132", "O 1.423 -0.922 2.918", "F -3.031 0.936 2.037", "O 0.266 -3.471 -0.379", "O -1.436 -0.241 0.633", "O -0.706 -2.444 2.003", "H 0.751 -0.724 -1.967", "H 1.659 1.262 0.539", "H -0.876 3.527 -0.952", "H -1.520 2.076 -2.769", "H -2.939 2.308 -0.850", "H 2.406 0.877 -3.182", "H 3.057 2.241 -1.428", "H 1.520 3.009 -2.984", "H 1.241 -0.245 2.224", "H 1.245 -0.475 3.759", "H -0.375 -4.016 -0.860", "H 0.178 -2.569 -0.767", "H -2.366 0.462 1.447", "H -1.185 -1.071 1.130", "H -0.344 -2.949 1.238", "H 0.079 -2.024 2.426"], "intermediate 2": ["O 0.127 -0.624 -1.687", "Si 1.272 0.280 -0.878", "O 0.441 1.043 0.310", "Si 2.331 1.785 -2.325", "Si -2.659 1.851 -0.030", "O 0.175 0.152 2.871", "F 1.668 -2.878 0.993", "O 2.433 -0.677 -0.235", "O -1.925 -1.727 -0.185", "O -0.400 -2.270 1.930", "H 0.409 -1.153 -2.450", "H -0.531 1.370 0.148", "H 1.332 2.737 -2.880", "H 2.981 1.076 -3.461", "H 3.371 2.567 -1.605", "H -3.451 2.678 0.977", "H -3.308 2.403 -1.295", "H -3.523 0.586 0.069", "H 1.023 0.168 3.340", "H 0.361 0.538 1.979", "H 2.173 -1.508 0.243", "H 0.667 -2.609 1.444", "H -1.227 -1.378 -0.786", "H -2.496 -0.953 -0.018", "H -1.024 -2.073 1.168", "H -0.221 -1.385 2.364"], "saddle 3": ["O 0.098 -0.611 -1.665", "Si 1.231 0.307 -0.839", "O 0.403 1.072 0.326", "Si 2.284 1.800 -2.309", "Si -2.560 1.829 -0.020", "O 0.131 0.153 2.828", "F 1.687 -2.891 1.001", "O 2.415 -0.670 -0.251", "O -1.912 -1.796 -0.193", "O -0.386 -2.293 1.937", "H 0.408 -1.157 -2.403", "H -0.712 1.401 0.162", "H 1.288 2.758 -2.862", "H 2.927 1.098 -3.454", "H 3.335 2.590 -1.610", "H -3.260 2.753 0.957", "H -3.063 2.399 -1.331", "H -3.480 0.619 0.088", "H 0.976 0.199 3.300", "H 0.308 0.540 1.927", "H 2.165 -1.501 0.229", "H 0.689 -2.627 1.451", "H -1.221 -1.400 -0.777", "H -2.520 -1.057 -0.014", "H -1.012 -2.121 1.172", "H -0.219 -1.394 2.351"], "the products' complex": ["O 1.567 0.474 -0.109", "Si 0.210 1.389 0.055", "O -1.026 0.528 0.709", "Si 0.687 3.157 1.512", "Si 0.139 -1.431 3.116", "O 1.370 -2.066 -0.922", "F -0.580 -1.884 -2.590", "O -2.310 -1.284 -0.784", "O -0.222 2.036 -1.398", "O -0.085 0.448 -3.554", "H 1.491 -0.483 -0.388", "H -1.512 -0.143 0.152", "H -0.450 4.116 1.579", "H 1.889 3.910 1.063", "H 0.948 2.663 2.891", "H -1.224 -0.969 3.470", "H 0.633 -2.321 4.200", "H 1.058 -0.276 2.995", "H 0.608 -2.046 -1.573", "H 1.057 -2.608 -0.182", "H -1.678 -1.528 -1.524", "H -3.078 -0.888 -1.223", "H 0.106 -2.201 1.851", "H -0.153 1.462 -2.212", "H -0.255 -0.480 -3.215", "H 0.812 0.427 -3.919"]}, "run_times": ["search by a learned potential (OrbMol-v2) plus a model of solvation (26 atoms): 830 s on 32 vCPUs (AMD EPYC).", "convergence of saddles, with the descents to their ends, by B3LYP-D4 in C-PCM water, in PySCF, 8 runs (26 atoms): 184 to 1,269 s each on 8 vCPUs (AMD EPYC, Intel Xeon).", "relaxation of the lowest candidates by B3LYP-D4 in C-PCM water, in PySCF, 5 runs (26 atoms): 311 to 554 s each on 8 vCPUs (AMD EPYC, Intel Xeon).", "vibrations by B3LYP-D4 in C-PCM water, in PySCF, 7 runs (26 atoms): 534 to 871 s each on 16 vCPUs (AMD EPYC, Intel Xeon).", "def2-TZVPD single points in PySCF, in four functionals in SMD water, and in ωB97M-V also in C-PCM and a vacuum, 15 runs (3 to 26 atoms): 18 to 1,129 s each on 4 vCPUs (AMD EPYC, Intel Xeon).", "search by a learned potential (OrbMol-v2) plus a model of solvation, 4 runs (11 to 13 atoms): 25 to 417 s each on 16 vCPUs (AMD EPYC).", "relaxation of the lowest candidates by B3LYP-D4 in C-PCM water, in PySCF, 5 runs (3 to 13 atoms): 15 to 125 s each on 4 vCPUs (AMD EPYC).", "vibrations by B3LYP-D4 in C-PCM water, in PySCF, 5 runs (3 to 13 atoms): 7 to 368 s each on 4 vCPUs (AMD EPYC).", "search by a learned potential (OrbMol-v2) plus a model of solvation, 2 runs (3 to 5 atoms): 10 to 16 s each on 4 vCPUs (AMD EPYC)."]}